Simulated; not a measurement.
{"formula": "HfAuIn", "space_group": "I4/mmm", "property": "Mössbauer parameters", "of": {"nucleus": "197Au"}, "method": {"name": "r²SCAN", "program": "dft", "known_error": "Those of linear gold(I) were 11 to 38% too small, and those of square-planar gold(III) up to 1.9 mm/s off, most of all where the measured one is near zero."}, "notes": ["Spin–orbit coupling is left out, which can move the gradients at and beside Hf, Au and In. In our tests it moved some heavy elements' by next to nothing, and Bi's in Bi₂Se₃ by over half.", "The line was fitted to shifts from −1.47 to +2.45 mm/s, so one outside that range may be further off."], "values": {"sites": {"Au": {"isomer_shift_mm_per_s": null, "quadrupole_splitting_mm_per_s": -1.63, "Vzz_1e21_V_per_m2": -15.4, "asymmetry": 0, "Vzz_axis": "along c"}}}, "structure": {"cell": {"a": 3.399, "c": 22.591}, "sites": [["Hf", "4e", 0, 0, 0.2079], ["Au", "4e", 0, 0, 0.3618], ["In", "4e", 0, 0, 0.0621]], "relaxed_in": "r²SCAN", "starting_structure": "a calculated one from the Alexandria database"}, "ground_state": {"method": "r²SCAN", "program": "dft", "energy_above_hull_meV_per_atom": 105, "magnetic_order": "none"}, "notes_on_the_results": {"notes": ["The parameters are for atoms at rest. Velocities are for the γ ray of 77.3 keV. The splitting has the sign of eQVzz, for the ground level's tabulated quadrupole moment Q of +547 mb (Stone, IAEA, INDC(NDS)-0833, 2021).", "At Au the isomer shift comes out as +4.90 mm/s.", "By Löwdin's projections in the DFT code, Au's d orbitals hold 9.55 electrons, and dxy + dx²−y² − (dxz + dyz)/2 − dz² is 0.00, with z along the axis of Vzz. These counts move charge from anions to cations, so they compare only between sites with like neighbours, and to about 0.03 electron. A positive imbalance makes Vzz more positive, but uneven p orbitals, which aren't counted, often outweigh it.", "The isomer shift is against a source in Pt, from the density at the nucleus by a straight line that is fitted to the measured shifts of 12 sites. It misses those by nearly a fifth of their range, so the shift isn't given as a value.", "The remaining notes are on the crystal's structure and ground state.", "The crystal lies 105 meV per atom above another structure of this formula, one built by analogy with a form of ZrAuIn, in space group F-43m."]}, "run_times": {"this_property": ["r²SCAN single point with electric field gradients (6 atoms, 3,125 k-points): 79 s on 4 vCPUs (Intel Xeon).", "r²SCAN single point with electric field gradients on a coarser k-mesh as a check (6 atoms, 1,600 k-points): 45 s on 4 vCPUs (Intel Xeon).", "r²SCAN single point (6 atoms, 675 k-points): 11 s on 4 vCPUs (AMD EPYC).", "Together these used 9.0 vCPU-minutes."]}}